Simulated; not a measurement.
{"series": "B in place of the Ge on the dangling bonds in a stack of SiO₂ on relaxed Si₀.₂₅Ge₀.₇₅(001)", "what_changes": "the site", "about": "These values are gathered from the members' own records, and the series may have further members that aren't given here. A pair of members is compared in the methods that have both. The methods disagree on it if two put it in opposite orders, each by more than any stated margin, and it's otherwise too close to tell if one is within that margin. Signs are counted likewise. A percentage is null where the mean size is within the margin. Agreement between methods doesn't show that they're right.", "quantities": [{"quantity": "the energy that passivation takes up, in eV, with atoms exchanged with their elements and the Fermi level at mid-gap in Si₀.₂₅Ge₀.₇₅", "methods_and_checks": ["Plane-wave PAW DFT, with waves that fade out about a cutoff of 510 eV and end at 561, the one k-point (¼, ¼, ¼) and 0.01 eV of Gaussian smearing. The meta-GGA r²SCAN and the screened hybrid HSE06 each relaxed all the atoms, at a fixed lattice. The learned potential PET-MAD proposed the forms. Each defect is in its lowest held charge, and a group such as OH is whole unless a note says otherwise. A layer's band edges are calculated apart, in the same functional on a k-mesh, and lined up by the potential at its inner atoms. They are the bulk material's, and lack a thin layer's confinement, though a monolayer's are those of the lone sheet. A crystal's have r²SCAN's shift from spin–orbit coupling, which nothing else has, and a glass's lie in the tails of its bands. Against 10 measured activation energies of H₂'s reaction with dangling bonds and of the H's loss, with zero-point terms, HSE06 was 0.35 eV off on average (16% of their size). That missed our marks, but beat predicting no change between like cases. The others' mean misses were: HISS 0.36 eV (17%), r²SCAN 0.39 eV (18%). At the Si and Ge of a channel, its barriers counted from H₂ in the gas were on average 0.33 eV too low (21%), and its energies to free an H atom 0.48 eV too high (18%). Some of the measured barriers count from H₂ dissolved in the oxide, which could move that first error by 0.1 eV (6%) either way. Those are all in Si, SiGe, SiC or SiO₂, and no other material's, passivant's or step's energy was checked. r²SCAN's anharmonic X–H stretches were on average 2.6% from 12 measured ones, some of them on free surfaces. That failed our check, as it did no better between like cases than predicting no change. Against 10 measured levels of dangling bonds at Si and SiC under SiO₂, HSE06 was 0.58 eV off on average (28% of the gap). That failed our check, as it did no better between like cases than predicting no change. On Si its +1/0 levels were on average 0.31 eV too low (28%), and its 0/−1 levels 0.13 eV too high (12%). On SiC those of a C adatom over a second-layer C, which may not be the measured centre, were 2.01 eV too high (62%). Against 46 measured levels of main-group defects in bulk crystals, placed in the middle of such stacks' channels, HSE06 gave a value for 43, and was 0.13 eV off on average (7% of the gap). That missed our marks, but beat predicting no change between like cases. Against 24 measured levels of transition metals placed likewise, HSE06 was 0.18 eV off on average (13% of the gap). That passed our check. Against 9 measured levels in insulators, which are less surely assigned, HSE06 gave a value for 7, and was 0.54 eV off on average (8% of the insulator's calculated gap), mostly too low. That missed our marks, but beat predicting no change between like cases. Against 36 measured valence offsets at insulators, HSE06 was 0.73 eV off on average (36% of their size), mostly too low. That missed our marks, but beat predicting no change between like cases. HSE06's isotropic hyperfine couplings were a median of 22% from 9 measured ones. That missed our marks, but beat predicting no change between like cases. For SiO₂ on relaxed Si₀.₂₅Ge₀.₇₅(001), the HSE06 barrier for electrons from Si₀.₂₅Ge₀.₇₅ into amorphous SiO₂, as a mean over its interfaces, is 0.81 eV (26%) under one laboratory's measurement. On SiO₂ on relaxed Si₀.₂₅Ge₀.₇₅(001): The alloy's order has two planes of pure Ge and two of half Ge in turn, which a trend with depth will follow."], "members": [{"member": "a dangling bond on Ge, backed by two Ge and one Si, at H109, 0.5 Å into the Si₀.₂₅Ge₀.₇₅ from interface 2, relaxed Si₀.₂₅Ge₀.₇₅(001) under SiO₂", "note": "At mid-gap HSE06 has the charge −1 when bare, and 0 with the passivant.", "HSE06": 1.11, "HISS": 0.99, "r²SCAN": 1.12}, {"member": "a dangling bond on Ge, backed by two Si and one Ge, at H107, 1.4 Å into the Si₀.₂₅Ge₀.₇₅ from interface 1, relaxed Si₀.₂₅Ge₀.₇₅(001) under SiO₂", "HSE06": 0.58, "HISS": 0.65, "r²SCAN": 0.57}], "agreement": {"margin": 0.05, "all methods": {"on_each_member's_sign": {"agree": 2, "disagree": 0}, "on_each_pair's_order": {"agree": 1, "disagree": 0}}, "HISS against HSE06": {"on_each_member's_sign": {"agree": 2, "disagree": 0}, "on_each_pair's_order": {"agree": 1, "disagree": 0}, "mean_difference": -0.025, "mean_absolute_difference_as_percent_of_the_mean_size": 11.2, "mean_absolute_difference_in_changes_between_members_as_percent_of_their_mean_size": 35.8}, "r²SCAN against HSE06": {"on_each_member's_sign": {"agree": 2, "disagree": 0}, "on_each_pair's_order": {"agree": 1, "disagree": 0}, "mean_difference": 0.0, "mean_absolute_difference_as_percent_of_the_mean_size": 1.2, "mean_absolute_difference_in_changes_between_members_as_percent_of_their_mean_size": 3.8}}}, {"quantity": "the level 0/−1 with the passivant, in eV over the valence edge of Si₀.₂₅Ge₀.₇₅", "methods_and_checks": ["Plane-wave PAW DFT, with waves that fade out about a cutoff of 510 eV and end at 561, the one k-point (¼, ¼, ¼) and 0.01 eV of Gaussian smearing. The meta-GGA r²SCAN and the screened hybrid HSE06 each relaxed all the atoms, at a fixed lattice. The learned potential PET-MAD proposed the forms. Each defect is in its lowest held charge, and a group such as OH is whole unless a note says otherwise. A layer's band edges are calculated apart, in the same functional on a k-mesh, and lined up by the potential at its inner atoms. They are the bulk material's, and lack a thin layer's confinement, though a monolayer's are those of the lone sheet. A crystal's have r²SCAN's shift from spin–orbit coupling, which nothing else has, and a glass's lie in the tails of its bands. Against 10 measured activation energies of H₂'s reaction with dangling bonds and of the H's loss, with zero-point terms, HSE06 was 0.35 eV off on average (16% of their size). That missed our marks, but beat predicting no change between like cases. The others' mean misses were: HISS 0.36 eV (17%), r²SCAN 0.39 eV (18%). At the Si and Ge of a channel, its barriers counted from H₂ in the gas were on average 0.33 eV too low (21%), and its energies to free an H atom 0.48 eV too high (18%). Some of the measured barriers count from H₂ dissolved in the oxide, which could move that first error by 0.1 eV (6%) either way. Those are all in Si, SiGe, SiC or SiO₂, and no other material's, passivant's or step's energy was checked. r²SCAN's anharmonic X–H stretches were on average 2.6% from 12 measured ones, some of them on free surfaces. That failed our check, as it did no better between like cases than predicting no change. Against 10 measured levels of dangling bonds at Si and SiC under SiO₂, HSE06 was 0.58 eV off on average (28% of the gap). That failed our check, as it did no better between like cases than predicting no change. On Si its +1/0 levels were on average 0.31 eV too low (28%), and its 0/−1 levels 0.13 eV too high (12%). On SiC those of a C adatom over a second-layer C, which may not be the measured centre, were 2.01 eV too high (62%). Against 46 measured levels of main-group defects in bulk crystals, placed in the middle of such stacks' channels, HSE06 gave a value for 43, and was 0.13 eV off on average (7% of the gap). That missed our marks, but beat predicting no change between like cases. Against 24 measured levels of transition metals placed likewise, HSE06 was 0.18 eV off on average (13% of the gap). That passed our check. Against 9 measured levels in insulators, which are less surely assigned, HSE06 gave a value for 7, and was 0.54 eV off on average (8% of the insulator's calculated gap), mostly too low. That missed our marks, but beat predicting no change between like cases. Against 36 measured valence offsets at insulators, HSE06 was 0.73 eV off on average (36% of their size), mostly too low. That missed our marks, but beat predicting no change between like cases. HSE06's isotropic hyperfine couplings were a median of 22% from 9 measured ones. That missed our marks, but beat predicting no change between like cases. For SiO₂ on relaxed Si₀.₂₅Ge₀.₇₅(001), the HSE06 barrier for electrons from Si₀.₂₅Ge₀.₇₅ into amorphous SiO₂, as a mean over its interfaces, is 0.81 eV (26%) under one laboratory's measurement. On SiO₂ on relaxed Si₀.₂₅Ge₀.₇₅(001): The alloy's order has two planes of pure Ge and two of half Ge in turn, which a trend with depth will follow."], "members": [{"member": "a dangling bond on Ge, backed by two Ge and one Si, at H109, 0.5 Å into the Si₀.₂₅Ge₀.₇₅ from interface 2, relaxed Si₀.₂₅Ge₀.₇₅(001) under SiO₂", "HSE06": 0.49, "HISS": 0.73, "TASK": 0.33, "r²SCAN": 0.19}, {"member": "a dangling bond on Ge, backed by two Si and one Ge, at H107, 1.4 Å into the Si₀.₂₅Ge₀.₇₅ from interface 1, relaxed Si₀.₂₅Ge₀.₇₅(001) under SiO₂", "HSE06": 0.69, "HISS": 0.91, "TASK": 0.61, "r²SCAN": 0.41}], "agreement": {"margin": 0.05, "HISS against HSE06": {"on_each_member's_sign": {"agree": 2, "disagree": 0}, "on_each_pair's_order": {"agree": 1, "disagree": 0}, "mean_difference": 0.23, "mean_absolute_difference_as_percent_of_the_mean_size": 39.0, "mean_absolute_difference_in_changes_between_members_as_percent_of_their_mean_size": 10.0}, "TASK against HSE06": {"on_each_member's_sign": {"agree": 2, "disagree": 0}, "on_each_pair's_order": {"agree": 1, "disagree": 0}, "mean_difference": -0.12, "mean_absolute_difference_as_percent_of_the_mean_size": 20.3, "mean_absolute_difference_in_changes_between_members_as_percent_of_their_mean_size": 40.0}, "r²SCAN against HSE06": {"on_each_member's_sign": {"agree": 2, "disagree": 0}, "on_each_pair's_order": {"agree": 1, "disagree": 0}, "mean_difference": -0.29, "mean_absolute_difference_as_percent_of_the_mean_size": 49.2, "mean_absolute_difference_in_changes_between_members_as_percent_of_their_mean_size": 10.0}}}]}